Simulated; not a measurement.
{"formula": "ErAu2", "space_group": "I4/mmm", "property": "relaxed structure and ground state", "method": {"name": "RPBE", "program": "our DFT code", "in_general": "The crystal is relaxed with density functional theory in our DFT code, a plane-wave PAW code, using RPBE, a GGA functional, with spin. DFT starts from a learned potential's guess (PET-MAD or PET-OMat) where that lies near the starting structure, and from the starting structure too where the guess goes far. A few collinear magnetic orders are tried wherever a moment survives, and the relaxation keeps the starting symmetry unless such an order lowers it. All this is at 0 K, for perfectly ordered crystals, without zero-point energy, spin–orbit coupling, a Hubbard U or long-range dispersion forces.", "caveats": ["Holding 4f in the core can leave false steps in formation energy against La and Lu, which keep it in the valence. We haven't measured them in RPBE. A frozen 4f shell overstates the lanthanides' contraction. In our r²SCAN tests against measured cells, insulators' volumes were typically 2% too large with Pr or Nd and 1 to 2% too small with Dy to Tm, against 0.5% too large with Y, La or Lu.", "Our PAW files hold the 4f electrons of Er in the core, as those of a trivalent ion, so its 4f moments and levels are left out unless a method treats that shell by name."]}, "notes": ["Er is calculated as trivalent, with its 4f electrons held in the core, so their moment and levels are left out. Its PAW file is pslibrary's, regenerated by Quantum ESPRESSO 7.5's atomic code with an added f projector that was set by agreement with VASP.", "Holding 4f in the core can leave false steps in formation energy against La and Lu, which keep it in the valence. We haven't measured them in RPBE. A frozen 4f shell overstates the lanthanides' contraction. In our r²SCAN tests against measured cells, insulators' volumes were typically 2% too large with Pr or Nd and 1 to 2% too small with Dy to Tm, against 0.5% too large with Y, La or Lu."], "values": {"volume_Å3_per_atom": 21.41, "density_g_per_cm3": 14.51, "formation_energy_eV_per_atom": -0.875, "band_gap_eV": 0.0, "magnetic_order_without_4f_moments": "none"}, "structure": {"cell": {"a": 3.758, "c": 9.095}, "sites": [["Er", "2a", 0, 0, 0], ["Au", "4e", 0, 0, 0.336]], "relaxed_in": "RPBE", "starting_structure": "a measured one from the Crystallography Open Database", "before_relaxation": {"space_group": "I4/mmm", "cell": {"a": 3.662, "c": 8.92}, "sites": [["Er", "2a", 0, 0, 0], ["Au", "4e", 0, 0, 0.333]]}}, "measured": ["Measured at an unlisted temperature: a = 3.662 Å and c = 8.920 Å (Atoji, The Journal of Chemical Physics, 1972; COD 1510393). The relaxed volume is 7.4% larger. In the measured cell, the relaxed fractional coordinates put every atom within 0.03 Å of its measured place."], "notes_on_the_results": {"notes": ["Relaxed ErAu₂: space group I4/mmm, 3 atoms in the primitive cell, 21.41 Å³ per atom, 14.51 g/cm³", "Neighbours: Er has 10 Au (8 at 3.05 and 2 at 3.06 Å). Au has 5 Au (1 at 2.98 and 4 at 3.08 Å) and 5 Er (4 at 3.05 and 1 at 3.06 Å). The shortest Er–Er distance is 3.76 Å.", "Formation energy: −0.875 eV per atom, from hcp Er (space group P6_3/mmc) and fcc Au (space group Fm-3m).", "Magnetism: no moments. No lower state came from starting with parallel spins. Er's 4f moment is left out, since its 4f electrons are held in the core.", "Band gap (RPBE): none, so it is a metal. The density of states at the Fermi level, averaged over about 0.1 eV, is 0.35 per eV per atom."]}, "run_times": {"this_calculation": ["Our DFT code, RPBE single point, 4 runs (3 atoms): from 2 s (512 k-points, light settings) to 6 s (512 k-points, spin-polarised, light settings) on 4 vCPUs (Intel Xeon), summing to 15 s.", "Our DFT code, RPBE relaxation, 2 runs (3 atoms): 14 s (600 k-points, 6 steps) and 43 s (3,888 k-points, 4 steps) on 4 vCPUs (Intel Xeon).", "Our DFT code, RPBE single point with band energies (3 atoms, 864 k-points, bands at 278 k-points): 8 s on 4 vCPUs (Intel Xeon).", "Together these used 5.3 vCPU-minutes."]}}